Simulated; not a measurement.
{"material": "amorphous SiO₂/largely crystalline HfO₂ with an oxide layer of 50% Ga and 50% Nb", "family": "dipole layers between amorphous silica and largely crystalline hafnia", "design": {"dopant": "Ga", "codopant": "Nb", "share": 50}, "added_cations_1e14_per_cm2": {"Ga": 3.63, "Nb": 3.63}, "method": "Learned potentials made this structure. NEP89 quenched the two films, and PET-MAD relaxed them, and then, with every mass set to 25 u, melted the middle of the stack at 5000 K, held it at 3200 K for 4.5 ps, cooled it to 1400 K in 9 ps and then to 100 K, and relaxed it. r²SCAN at 500 eV (PAW, Γ point, dipole correction) then relaxed it for up to 12 steps, towards 0.12 eV/Å. Atoms tagged 0 stayed where the potentials put them, and those tagged 2 moved as one body. The undoped stacks' and crystalline oxides' values were calculated beforehand in the DFT code, with the same PAW files. A threshold shift is the vacuum step of a blank, which is the same stack with a layer of HfO₂, less this stack's.", "check_against_measurements": "This method missed its check: for six elements, differences between mean shifts were 0.32 V off, where 0.25 was allowed and predicting no change gives 0.44. That supports a large change's direction, and not its size. The other quantities are unchecked. No measured shift was compared for Ga. No measured shift was compared for Nb.", "limits": "There is no silicon channel, gate metal or fixed charge, and the layer was put at the interface by hand. The potentials have no explicit long-range electrostatics. PET-MAD's energies favour large dipoles more than r²SCAN's do, so it probably exaggerates differences between layers. The slab's free faces can set its gap. The melt's height is fixed by an assumed volume for each oxide, which the added thickness mostly repeats.", "note": "This is one small glass. Its step scatters from glass to glass by 0.6 to 1.2 V, depending on the layer, so only the mean of many is a prediction. A state's shares are as the DFT code divides it among the atoms, and another division would give other shares.", "zero_of_the_shifts": "The blank only adds HfO₂ to HfO₂, which should shift nothing, yet its vacuum step lies 0.26 ± 0.05 V from that of the stack with no layer, for an unknown cause. So the zero of these shifts is unsure by about that much, and those from the blank were mostly more negative than the measured ones. This layer's mean shift is negative from the blank and positive from the stack with no layer, so the calculation doesn't show which way it moves a threshold.", "threshold_shift_of_all_cells_V": {"mean": -0.053, "standard_error": 0.07, "cells": 127, "mean_from_the_stack_with_no_layer": 0.209}, "r2SCAN": {"vacuum_step_hafnia_less_silica_eV": -0.716, "slab_gap_eV": 2.881, "highest_filled_state_shares": {"Si": 0.0, "O": 0.96, "Hf": 0.04, "Nb": 0.0, "Ga": 0.0}, "lowest_empty_state_shares": {"Si": 0.0, "O": 0.33, "Hf": 0.06, "Nb": 0.6, "Ga": 0.01}, "threshold_shift_V": -1.201, "largest_force_left_eV_per_angstrom": 0.134, "dopants": {"Ga": {"effective_coordination_number": 4.13, "oxygen_bond_angstrom": 1.866, "share_of_its_oxygens_on_Si": 0.33, "share_of_its_oxygens_on_Hf": 0.42}, "Nb": {"effective_coordination_number": 4.55, "oxygen_bond_angstrom": 1.909, "share_of_its_oxygens_on_Si": 0.06, "share_of_its_oxygens_on_Hf": 0.65}}, "Si_O_Si_bridges": 45, "oxygens_on_one_Si": 6, "O_O_bonds": 0}, "structure_from_the_learned_potentials": {"cell_angstrom": [10.5, 10.5, 29.0], "elements": "Si Si O O Si O Si O O O O O Si O O O Si O O O O Si O O Si O O O O O Si O O O O O O Si O O Si O O O Si O O O O O O Si O Si O O O Si O Si Si O Si Si Si Si Si O Si O Si O O O O Hf O Hf O O Hf O O Hf Hf Hf O Hf Hf O Hf O O O O O O O O Hf Hf O O O Hf Hf O Hf O O O O O Hf O O Hf Hf O O O Hf O O O O O Hf O O O Hf Hf O O O O Hf Hf Hf O O O O Nb Nb O O Nb Ga Ga O Ga O O O O O O O O O Nb O Ga O O O", "tags": "111011001010100101001111001110011000111011100111001000000111101000000110222122221111121121111222212122212212221121122211112111211122212211212121111111111111111111111111", "positions_angstrom": [[6.874, 0.14, 12.066], [1.988, 5.015, 10.17], [9.657, 7.788, 9.782], [8.092, 8.083, 7.636], [0.238, 2.794, 8.957], [3.289, 6.213, 14.579], [3.524, 4.917, 7.662], [3.116, 3.634, 6.717], [1.653, 9.016, 9.982], [4.098, 6.416, 5.17], [3.976, 2.891, 11.134], [0.769, 2.7, 5.741], [0.653, 7.784, 10.437], [2.774, 8.664, 6.14], [2.64, 6.227, 7.303], [7.666, 1.894, 9.565], [5.498, 5.743, 5.802], [3.196, 4.576, 9.17], [1.29, 6.825, 5.214], [4.812, 10.078, 5.734], [4.299, 8.588, 10.215], [4.462, 4.403, 11.388], [1.436, 6.482, 9.934], [3.319, 0.484, 10.538], [6.309, 0.128, 5.928], [5.06, 5.32, 7.308], [6.449, 9.131, 11.824], [4.942, 7.095, 12.299], [8.513, 7.184, 13.506], [6.863, 2.955, 7.371], [2.055, 2.389, 6.697], [5.103, 1.878, 9.027], [0.36, 7.614, 12.044], [10.346, 6.828, 7.555], [1.585, 2.335, 8.255], [8.13, 5.674, 8.649], [10.196, 1.581, 9.874], [8.813, 1.729, 10.683], [5.771, 1.074, 11.393], [6.619, 6.899, 5.746], [8.66, 4.43, 12.32], [7.52, 4.136, 13.363], [6.496, 7.203, 10.092], [3.594, 10.123, 8.169], [2.75, 7.057, 5.909], [0.707, 4.032, 9.935], [5.761, 4.772, 10.422], [8.384, 0.431, 11.542], [6.418, 1.572, 5.169], [9.166, 7.465, 5.314], [9.032, 3.026, 11.61], [3.431, 10.082, 6.562], [10.021, 4.987, 5.804], [7.791, 7.989, 6.029], [2.642, 0.963, 6.199], [6.151, 4.342, 5.195], [6.517, 0.387, 7.513], [10.079, 6.895, 13.277], [6.873, 0.615, 13.618], [3.16, 9.617, 9.682], [4.525, 1.549, 10.494], [9.66, 3.036, 7.724], [7.096, 5.706, 10.027], [9.029, 7.041, 8.475], [10.364, 6.546, 5.944], [6.956, 3.012, 5.738], [6.589, 1.735, 8.398], [8.534, 3.008, 5.342], [9.867, 3.431, 6.149], [2.949, 5.11, 11.496], [5.52, 8.01, 11.118], [7.341, 9.453, 5.476], [5.988, 7.368, 23.825], [8.38, 9.116, 21.818], [3.18, 0.367, 23.773], [5.149, 3.021, 17.081], [5.659, 2.117, 22.014], [9.797, 0.364, 22.303], [5.987, 0.368, 23.825], [3.13, 9.118, 21.816], [8.503, 9.186, 19.639], [1.774, 5.545, 19.276], [10.125, 4.431, 18.68], [3.577, 2.084, 19.576], [3.713, 5.594, 19.453], [7.131, 9.116, 23.403], [8.529, 6.377, 18.26], [7.536, 1.898, 19.748], [4.546, 7.367, 22.298], [3.448, 3.815, 18.068], [8.104, 4.517, 17.954], [5.399, 8.438, 15.128], [8.664, 1.954, 18.056], [5.659, 5.616, 22.013], [3.13, 2.118, 21.816], [0.738, 0.364, 23.829], [3.13, 5.62, 21.816], [1.906, 9.991, 18.791], [8.428, 3.868, 23.777], [1.396, 3.819, 17.96], [1.883, 5.614, 23.403], [5.987, 3.868, 23.827], [0.408, 9.116, 22.015], [9.45, 9.595, 17.894], [7.132, 5.616, 23.404], [1.883, 2.115, 23.403], [7.675, 3.823, 19.759], [7.132, 2.116, 23.404], [0.738, 3.865, 23.831], [3.178, 3.867, 23.772], [9.524, 0.455, 20.065], [3.519, 6.514, 17.507], [8.38, 2.118, 21.819], [0.024, 3.813, 15.082], [6.851, 8.427, 18.533], [3.18, 7.368, 23.774], [9.795, 7.365, 22.304], [4.546, 3.868, 22.299], [9.797, 7.694, 20.21], [5.666, 2.064, 18.803], [9.25, 2.372, 14.476], [10.455, 0.958, 18.176], [0.408, 5.615, 22.017], [6.718, 2.669, 15.684], [8.897, 4.951, 15.872], [6.126, 4.623, 17.572], [0.407, 2.115, 22.018], [10.098, 8.86, 16.065], [4.324, 3.861, 20.272], [4.25, 0.322, 20.198], [0.739, 7.365, 23.828], [1.884, 9.114, 23.402], [9.795, 3.865, 22.304], [6.847, 0.109, 16.444], [8.429, 7.367, 23.778], [8.429, 0.366, 23.776], [6.886, 10.401, 20.016], [5.248, 9.182, 19.614], [4.547, 0.368, 22.3], [10.405, 6.451, 18.836], [5.658, 9.118, 22.013], [1.338, 5.061, 16.282], [8.38, 5.619, 21.818], [4.574, 7.332, 20.11], [2.743, 10.126, 17.246], [2.316, 6.822, 16.202], [4.596, 9.277, 17.697], [9.125, 10.285, 15.099], [6.393, 8.884, 16.627], [4.963, 6.978, 14.091], [7.977, 6.362, 15.078], [1.504, 2.131, 19.125], [6.066, 4.055, 14.43], [8.207, 5.452, 11.166], [0.304, 7.364, 14.681], [9.992, 5.166, 13.093], [0.389, 2.604, 16.71], [8.065, 7.981, 16.086], [1.614, 3.611, 13.965], [0.9, 10.47, 16.508], [3.554, 1.324, 17.385], [2.633, 8.648, 15.895], [7.93, 1.215, 15.018], [4.79, 4.43, 12.987], [3.204, 4.359, 14.08], [0.687, 7.482, 17.305], [4.384, 3.599, 15.276], [6.201, 5.876, 14.928]]}, "structure_after_r2SCAN": {"cell_angstrom": [10.5, 10.5, 29.0], "elements": "Si Si O O Si O Si O O O O O Si O O O Si O O O O Si O O Si O O O O O Si O O O O O O Si O O Si O O O Si O O O O O O Si O Si O O O Si O Si Si O Si Si Si Si Si O Si O Si O O O O Hf O Hf O O Hf O O Hf Hf Hf O Hf Hf O Hf O O O O O O O O Hf Hf O O O Hf Hf O Hf O O O O O Hf O O Hf Hf O O O Hf O O O O O Hf O O O Hf Hf O O O O Hf Hf Hf O O O O Nb Nb O O Nb Ga Ga O Ga O O O O O O O O O Nb O Ga O O O", "tags": "111011001010100101001111001110011000111011100111001000000111101000000110222122221111121121111222212122212212221121122211112111211122212211212121111111111111111111111111", "positions_angstrom": [[6.925, 0.137, 12.054], [2.012, 5.032, 10.187], [9.666, 7.788, 9.778], [8.092, 8.083, 7.636], [0.248, 2.812, 8.957], [3.405, 6.23, 14.647], [3.524, 4.917, 7.662], [3.116, 3.634, 6.717], [1.646, 9.043, 9.992], [4.098, 6.416, 5.17], [3.957, 2.881, 11.157], [0.769, 2.7, 5.741], [0.653, 7.802, 10.459], [2.774, 8.664, 6.14], [2.64, 6.227, 7.303], [7.685, 1.887, 9.546], [5.498, 5.743, 5.802], [3.201, 4.589, 9.168], [1.29, 6.825, 5.214], [4.812, 10.078, 5.734], [4.243, 8.477, 10.176], [4.484, 4.381, 11.423], [1.451, 6.5, 9.972], [3.44, 0.411, 10.596], [6.309, 0.128, 5.928], [5.06, 5.32, 7.308], [6.45, 9.202, 11.59], [5.025, 7.161, 12.354], [8.55, 7.18, 13.571], [6.863, 2.955, 7.371], [2.055, 2.389, 6.697], [5.136, 1.854, 9.092], [0.352, 7.64, 12.064], [10.346, 6.828, 7.555], [1.585, 2.335, 8.255], [8.13, 5.674, 8.649], [10.222, 1.586, 9.864], [8.838, 1.758, 10.662], [5.832, 1.2, 11.547], [6.619, 6.899, 5.746], [8.685, 4.452, 12.318], [7.56, 4.079, 13.348], [6.455, 7.158, 10.052], [3.594, 10.123, 8.169], [2.75, 7.057, 5.909], [0.729, 4.052, 9.927], [5.786, 4.727, 10.448], [8.427, 0.468, 11.531], [6.418, 1.572, 5.169], [9.166, 7.465, 5.314], [9.065, 3.079, 11.546], [3.431, 10.082, 6.562], [10.021, 4.987, 5.804], [7.791, 7.989, 6.029], [2.642, 0.963, 6.199], [6.151, 4.342, 5.195], [6.517, 0.387, 7.513], [10.115, 6.909, 13.322], [7.025, 0.35, 13.653], [3.174, 9.594, 9.685], [4.584, 1.544, 10.576], [9.66, 3.036, 7.724], [7.099, 5.686, 10.033], [9.029, 7.041, 8.475], [10.364, 6.546, 5.944], [6.956, 3.012, 5.738], [6.589, 1.735, 8.398], [8.534, 3.008, 5.342], [9.867, 3.431, 6.149], [2.992, 5.125, 11.498], [5.508, 7.996, 11.077], [7.341, 9.453, 5.476], [6.046, 7.433, 23.917], [8.439, 9.182, 21.91], [3.239, 0.432, 23.864], [5.231, 2.93, 17.095], [5.717, 2.183, 22.106], [9.856, 0.429, 22.395], [6.046, 0.434, 23.917], [3.189, 9.184, 21.908], [8.512, 9.217, 19.736], [1.867, 5.519, 19.312], [10.248, 4.368, 18.833], [3.674, 2.127, 19.659], [3.788, 5.633, 19.541], [7.19, 9.182, 23.494], [8.658, 6.299, 18.304], [7.533, 1.942, 19.903], [4.604, 7.433, 22.39], [3.543, 3.787, 18.124], [8.218, 4.417, 18.058], [5.642, 8.399, 15.182], [8.612, 2.108, 18.13], [5.717, 5.682, 22.105], [3.188, 2.184, 21.908], [0.797, 0.43, 23.92], [3.188, 5.686, 21.908], [2.684, 9.414, 18.934], [8.487, 3.934, 23.869], [1.486, 3.802, 18.001], [1.942, 5.68, 23.495], [6.046, 3.934, 23.919], [0.467, 9.182, 22.107], [9.454, 9.65, 17.991], [7.191, 5.682, 23.495], [1.942, 2.181, 23.495], [7.695, 3.872, 19.877], [7.191, 2.182, 23.496], [0.796, 3.931, 23.923], [3.237, 3.933, 23.863], [9.515, 0.553, 20.124], [3.635, 6.506, 17.563], [8.438, 2.184, 21.911], [0.07, 3.801, 15.096], [6.928, 8.411, 18.635], [3.238, 7.433, 23.866], [9.854, 7.43, 22.395], [4.605, 3.934, 22.391], [9.831, 7.728, 20.284], [5.713, 2.124, 18.912], [9.318, 2.362, 14.429], [10.363, 1.069, 18.237], [0.466, 5.681, 22.108], [6.745, 2.544, 15.593], [8.997, 4.912, 15.897], [6.295, 4.49, 17.508], [0.466, 2.181, 22.11], [10.216, 8.835, 16.211], [4.389, 3.918, 20.36], [4.348, 0.406, 20.315], [0.798, 7.431, 23.92], [1.943, 9.18, 23.494], [9.854, 3.93, 22.396], [7.07, 0.119, 16.491], [8.487, 7.433, 23.87], [8.488, 0.431, 23.868], [6.886, 10.43, 20.05], [5.19, 9.224, 19.588], [4.606, 0.434, 22.392], [10.474, 6.424, 18.976], [5.717, 9.184, 22.104], [1.447, 5.03, 16.323], [8.438, 5.685, 21.91], [4.629, 7.373, 20.184], [2.919, 10.047, 17.323], [2.411, 6.792, 16.277], [4.861, 9.327, 17.598], [9.371, 10.346, 15.241], [6.595, 8.892, 16.694], [5.094, 6.98, 14.146], [8.079, 6.349, 15.164], [1.568, 2.03, 19.097], [6.135, 4.023, 14.458], [8.205, 5.497, 11.189], [0.363, 7.364, 14.721], [10.019, 5.177, 13.093], [0.369, 2.628, 16.752], [8.281, 7.938, 16.185], [1.684, 3.648, 13.998], [1.034, 10.423, 16.901], [3.692, 1.281, 17.497], [2.685, 8.63, 15.932], [8.046, 1.153, 14.99], [4.834, 4.427, 13.016], [3.274, 4.379, 14.152], [0.768, 7.425, 17.406], [4.44, 3.598, 15.333], [6.311, 5.836, 14.957]]}, "run_times": ["melt and quench of 2 cells with the learned potential PET-MAD, 64 runs (168 atoms): 3,096 to 5,842 s each on 4 vCPUs (AMD EPYC, Intel Xeon).", "r²SCAN relaxation, 127 runs (168 atoms): 116 to 860 s each on 16 vCPUs (AMD EPYC, Intel Xeon).", "HSE06 single point, 4 runs (168 atoms): 423 to 811 s each on 16 vCPUs (AMD EPYC, Intel Xeon)."]}